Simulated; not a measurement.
{"formula": "Tl3Ce2BiSe6", "space_group": "C2/m", "property": "magnetic ordering temperature, exchange couplings and magnons", "method": {"name": "r²SCAN+rVV10 fit to collinear orders' energies, with a classical Monte Carlo", "program": "The DFT code and UppASD 6.0.2", "known_error": "Our tests had too few crystals with such spins to give its error."}, "notes": ["These values belong to the calculated collinear order, which may well not be the real one, and another order would have others.", "The couplings are from the energies of collinear orders, with the relaxed crystal held. 16 runs were made, in cells of up to 24 atoms. The k-meshes have 30 to 60 points.", "The Curie–Weiss temperature is much rougher than an ordering temperature, and can have the wrong sign where couplings compete.", "With the same couplings, quantum spins S would have mean-field and Curie–Weiss temperatures (S + 1)/S times as large as these classical ones.", "The remaining notes are on the crystal's structure and ground state.", "r²SCAN leaves the 4f electron of trivalent Ce at the Fermi level, which can make an insulator a metal. A partly filled 4f shell has several states in r²SCAN, and a calculation can end in one that is up to 0.1 eV per atom above the lowest.", "The ground state's two gaps alone don't show whether spin–orbit coupling has inverted the bands.", "Beside the open 4f shell of trivalent Ce, Eu or Yb, the gap in r²SCAN+rVV10 usually opens at the 4f levels, and was 4 to 8 times too narrow in our tests on five oxides.", "With spin–orbit coupling a gap in r²SCAN+rVV10 is usually too narrow, unless the bands are inverted, so it needn't be nearer the real one than the gap without.", "r²SCAN+rVV10 can choose the wrong magnetic order, or give one to a crystal that really has none."], "caution": "Some of these results are doubtful; see the notes after them.", "values": {"neel_temperature_K": null}, "structure": {"cell": {"a": 7.458, "b": 12.921, "c": 7.995, "beta": 108.11}, "sites": [["Tl", "2a", 0, 0, 0], ["Tl", "4g", 0, 0.3315, 0], ["Ce", "4h", 0, 0.1664, 0.5], ["Bi", "2d", 0, 0.5, 0.5], ["Se", "4i", 0.2407, 0, 0.7167], ["Se", "8j", 0.2369, 0.3343, 0.7138]], "relaxed_in": "r²SCAN+rVV10", "starting_structure": "a calculated one from the Alexandria database"}, "ground_state": {"method": "r²SCAN+rVV10", "program": "dft", "energy_above_hull_meV_per_atom": 3, "magnetic_order": "antiferromagnetic", "kind_of_order_is_decided_in_this_method": false}, "notes_on_the_results": {"notes": ["Those differ slightly, which adds to the error of any difference between the runs, and can by itself fail a check.", "The fit is too poor for any of the figures below to be given as a value. Such a misfit comes from couplings of more than two spins, from orbitals that are filled differently in different orders, or from longer couplings than could be fitted.", "They are fitted to E = −Σ J e·e over pairs of unit vectors, so a positive J favours parallel spins. There are 7 couplings, out to 8.6 Å, which take in those of longer bonds. Of the couplings, 5 are too small to tell from none, and taken as none. The fit has no separate term for one bond within that reach, at 8.62 Å, so its coupling is either missing or taken in by others. The fit misses the energies by 0.06 meV per spin, where those energies span 0.85 meV per spin. The spins are Ce 1.0 μB, by the orders' net moments. Spin–orbit coupling is left out, and the functional describes the f moments of Ce badly, so what follows may be far from the truth.", "The chief couplings in meV, each with the first atom's number of such neighbours and how their spins lie: Ce–Ce −0.25 (2 at 4.31 Å, opposed), −0.24 (1 at 4.31 Å, opposed).", "All of one atom's couplings add up to: Ce +0.73 meV. In such a sum each counts as positive where it favours this order. In the model, parallel spins lie 0.73 meV per spin above this order, with the structure held.", "In the model this order is stable against every small turn, so no spiral, canting or other order lies lower.", "In a classical Monte Carlo (UppASD) it orders at 1.0 K, against 2.8 K in mean field. In one direction its order has next to no stiffness, since its layers or chains are hardly coupled or since couplings cancel, and a lone layer or chain of such spins never quite orders. So the Monte Carlo's figure is only an estimate: the temperature at which the order spreads across the finite sample that was simulated, or across one of its layers. Whether and where the real crystal orders would depend on its anisotropy and on quantum fluctuations, which are left out. The Curie–Weiss temperature is −2.8 K for these classical spins.", "Magnons, by UppASD's linear spin-wave theory without anisotropy: their band is 1.5 meV wide, and long waves travel at 0.68 km/s in the fastest direction. The long waves' speed in the slowest direction couldn't be settled.", "The remaining notes are on the crystal's structure and ground state.", "The magnetic order is undecided, since the lowest states are too close to rank with confidence.", "The gap depends on the order: in r²SCAN+rVV10 and on the same k-points, another state, with a net moment of 2.0 μB per formula unit, has a gap that is 0.08 eV narrower."]}, "run_times": {"this_property": ["r²SCAN+rVV10 single point, 11 runs (spin-polarised): from 69 s (12 atoms, 60 k-points) to 5.1 min (24 atoms, 32 k-points) on 16 vCPUs (Intel Xeon), summing to 23 min.", "r²SCAN+rVV10 single point, 5 runs (24 atoms, 32 k-points, spin-polarised): 42 to 53 s each on 16 vCPUs (Intel Xeon), summing to 4.0 min.", "UppASD, classical Heisenberg Monte Carlo temperature scan with the model's ground state and spin waves (2 spins and 3 couplings per cell, supercells of some thousands of spins): 24 s on 16 vCPUs (AMD EPYC).", "Together these used 7.4 vCPU-hours."]}}